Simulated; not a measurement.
{"formula": "AuSbTe2", "space_group": "R-3m", "property": "Mössbauer parameters", "of": {"nucleus": "197Au"}, "method": {"name": "r²SCAN+rVV10", "program": "dft", "known_error": "Those of linear gold(I) were 11 to 38% too small, and those of square-planar gold(III) up to 1.9 mm/s off, most of all where the measured one is near zero."}, "notes": ["Spin–orbit coupling is left out, which can move the gradients at and beside Au, Sb and Te. In our tests it moved some heavy elements' by next to nothing, and Bi's in Bi₂Se₃ by over half."], "values": {"sites": {"Au": {"isomer_shift_mm_per_s": null, "quadrupole_splitting_mm_per_s": 0.22, "Vzz_1e21_V_per_m2": 2.1, "asymmetry": 0, "Vzz_axis": "along c"}}}, "structure": {"cell": {"a": 4.253, "c": 20.573}, "sites": [["Au", "3a", 0, 0, 0], ["Sb", "3b", 0, 0, 0.5], ["Te", "6c", 0, 0, 0.2569]], "relaxed_in": "r²SCAN+rVV10", "starting_structure": "a calculated one from the Alexandria database"}, "ground_state": {"method": "r²SCAN+rVV10", "program": "dft", "energy_above_hull_meV_per_atom": 64, "magnetic_order": "none"}, "notes_on_the_results": {"notes": ["The parameters are for atoms at rest. Velocities are for the γ ray of 77.3 keV. The splitting has the sign of eQVzz, for the ground level's tabulated quadrupole moment Q of +547 mb (Stone, IAEA, INDC(NDS)-0833, 2021).", "At Au the isomer shift comes out as +0.87 mm/s.", "By Löwdin's projections in the DFT code, Au's d orbitals hold 9.71 electrons, and dxy + dx²−y² − (dxz + dyz)/2 − dz² is −0.02, with z along the axis of Vzz. These counts move charge from anions to cations, so they compare only between sites with like neighbours, and to about 0.03 electron. A positive imbalance makes Vzz more positive, but uneven p orbitals, which aren't counted, often outweigh it.", "The isomer shift is against a source in Pt, from the density at the nucleus by a straight line that is fitted to the measured shifts of 12 sites. It misses those by nearly a fifth of their range, so the shift isn't given as a value."]}, "run_times": {"this_property": ["r²SCAN+rVV10 single point with electric field gradients (4 atoms, 10,584 k-points): 2.4 min on 4 vCPUs (Intel Xeon).", "r²SCAN+rVV10 single point with electric field gradients on a coarser k-mesh as a check (4 atoms, 4,000 k-points): 46 s on 4 vCPUs (Intel Xeon).", "r²SCAN+rVV10 single point (4 atoms, 2,048 k-points): 29 s on 4 vCPUs (AMD EPYC).", "Together these used 14 vCPU-minutes."]}}